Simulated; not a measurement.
{"formula": "Ba2LaAg5S6", "space_group": "C2/m", "property": "point defect", "of": {"defect": "Mg on La's site"}, "method": {"name": "r²SCAN supercell at one k-point, searched from several starting structures in PBEsol, corrected for its size, and set against HSE06's band edges", "program": "VASP 6.6.1, with our DFT code for the band edges and the permittivity, and pydefect 0.10.1 for the correction", "known_error": "Twenty-four acceptors' levels were 0.26 eV from measured ones on average, and mostly too deep; formation energies were 0.5 eV off for Schottky and Frenkel pairs, nearly all in halides, and a like calculation of neutral oxygen vacancies was 0.8 eV off."}, "notes": ["Charges from +1 to −1 were calculated, in a supercell of 56 atoms whose images lie 9.5 Å apart. There, at one mean-value k-point, away from Γ, VASP relaxed ten defect structures with PBEsol, and then, with r²SCAN, the best at each charge that the defect held. A relaxation stops, often at its first step in the second functional, once it is predicted to gain under 4 meV more in the first or 8 meV in the second, and that gain is counted. One that runs out of steps may have up to 50 meV left. The size correction (after Kumagai and Oba) uses a static permittivity of 13.2 to 14.9 by axis.", "The remaining notes are on the crystal's structure and ground state.", "r²SCAN puts Cu's and Ag's filled d levels too high, so such a compound's gap is typically 0.6 to 1.1 eV too narrow, and can close."], "caution": "Some of these results are doubtful; see the notes after them.", "structure": {"cell": {"a": 14.033, "b": 4.266, "c": 11.261, "beta": 94.75}, "sites": [["Ag", "2a", 0, 0, 0], ["Ag", "4i", 0.0195, 0, 0.2533], ["Ag", "4i", 0.3563, 0, 0.0358], ["Ba", "4i", 0.251, 0, 0.709], ["La", "2d", 0, 0.5, 0.5], ["S", "4i", 0.1322, 0, 0.4477], ["S", "4i", 0.1581, 0, 0.0996], ["S", "4i", 0.414, 0, 0.2574]], "relaxed_in": "r²SCAN", "starting_structure": "a measured one from the Crystallography Open Database"}, "values": {"host_band_gap_eV": 2.25, "stable_charges": [1, -1], "further_charges_may_be_stable": true, "transition_levels": [{"charges": "+1/-1", "above_valence_band_eV": 0.13, "below_conduction_band_eV": 2.12}], "formation_energy_with_fermi_level_at_valence_band_top_eV": {"+1": 1.14, "-1": 1.41}, "formation_energy_with_fermi_level_in_mid_gap_eV": 0.28, "growth_for_these_energies": {"favours_the_defect": "most", "chemical_potentials_from_elements_at_0_K_eV": {"Mg": -3.28, "La": -6.57}, "in_equilibrium_with": ["solid BaAg₂S₂ from our own calculations", "solid BaS₃ from the Materials Project", "solid MgS from the Materials Project", "solid Ba₂Ag₈S₇ from the Materials Project"]}}, "ground_state": {"method": "r²SCAN", "program": "our DFT code", "energy_above_hull_meV_per_atom": 0, "magnetic_order": "none"}, "notes_on_the_results": {"notes": ["Aligned by the mean electrostatic potential, HSE06's valence-band top lies 0.47 eV below r²SCAN's, and its conduction-band bottom 0.10 eV above r²SCAN's, whose gap is 1.68 eV with the supercell's settings. Unless it is said below, a deep level stays put while those edges move, so its depth changes by that edge's shift.", "The level (+1/−1) takes more than one electron at once, but there the charge 0 lies 0.07 eV higher by a hydrogen-like estimate, so near that a negative U isn't shown.", "At a charge of −1, it has 6 S at 2.74 to 2.78 Å, where La had 6 S at 2.89 to 2.92 Å. At a charge of +1, it has 5 S at 2.47 to 3.09 Å, where La had 6 S at 2.89 to 2.92 Å (of which 1 S is now 3.71 Å away), and lies 0.7 Å off the site, and one S atom has moved 1.5 Å towards the defect's site, and two S have formed a bond of 2.13 Å.", "Much of the conduction-band bottom lies on La, whose 4f levels r²SCAN misplaces, so the defect's levels are less sure than usual.", "With the Fermi level less than 0.85 eV below the conduction-band bottom its energy is below zero, so it would form until it had pushed the Fermi level back.", "The level (+1/−1) lies inside r²SCAN's own valence band, and would leave the gap if it moved with that edge to HSE06's. This Mg has no valence electron left to give once the defect's charge is −1, so at +1 the further holes are on the host's atoms. Only the nearest neighbours are listed, so longer bonds may be left out."]}, "run_times": {"this_property": ["Our DFT code, r²SCAN single point (14 atoms, 36 k-points): 9 s on 4 vCPUs (AMD EPYC 9R45).", "Our DFT code, HSE06 single point with band energies (14 atoms, 36 k-points, bands at 2 k-points): 2.4 min on 16 vCPUs (AMD EPYC).", "Our DFT code, r²SCAN single point with band energies (14 atoms, 60 k-points, bands at 4 k-points): 10 s on 4 vCPUs (AMD EPYC).", "Our DFT code, r²SCAN DFPT Γ-point phonons, permittivity and Born charges with their ground state (14 atoms, 60 k-points, further k-points of its own for the field's response): 69 s on 16 vCPUs (AMD EPYC).", "pydefect, finite-size charge corrections, 13 runs: 2 to 3 s each on 4 vCPUs, summing to 28 s.", "Its runs, timed or not, include those on the perfect crystal, and any on an element, but not those behind its hull of competing phases."]}}